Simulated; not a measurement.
{"formula": "KNa2TiF6", "space_group": "P1", "property": "refractive index and optical absorption", "method": {"name": "r²SCAN+U by independent particles, moved to HSE06's gap, without excitons, local fields, phonons or spin–orbit coupling", "program": "dft", "known_error": "We have no test on magnets, and in our tests on 54 other crystals with direct gaps over 1.2 eV, it missed the refractive index measured below the gap by 3% on average."}, "notes": ["In a magnet one shift for all transitions is crude, and those within an ion's own shell, which colour many such crystals, are missing.", "The onsets share the error of HSE06's gap. In our tests on 44 magnetic insulators of 3d metals, HSE06 missed the measured gap, mostly an edge of absorption, by 0.7 eV on average, and was usually too wide.", "Coordinates of k are in the reciprocal axes of the conventional cell.", "The remaining notes are on the crystal's structure and ground state.", "In our tests on five chlorides and bromides, the gap in r²SCAN with a U was up to 1.5 eV too narrow. We have tested no fluoride, whose gap may be several eV too narrow.", "r²SCAN+U can choose the wrong magnetic order, or give one to a crystal that really has none.", "A U can give moments to a compound with one d electron that really has none, as it does the metal SrVO₃, and VO₂, whose ions really pair.", "With a U, an order of the d orbitals can distort a crystal far more than it really does."], "caution": "The crystal's structure or ground state is in some doubt; see the notes after the results.", "values": {"refractive_index_at_long_wavelengths": 1.4, "electronic_permittivity": 1.96, "refractive_index_at_589_nm": 1.41, "refractive_index_at_589_nm_by_polarisation": {"at 57° from a": 1.4, "at 31° from b": 1.41, "at 34° from a": 1.42}, "birefringence_at_long_wavelengths": 0.013, "birefringence_at_589_nm": 0.014, "abbe_number": 77, "onset_of_direct_absorption_at_1_per_μm_eV": 7.95, "onset_above_band_gap_eV": 4.55, "onset_of_direct_absorption_at_10_per_μm_eV": 8.31, "direct_absorption_at_589_nm_per_μm": 0, "efficiency_of_an_ideal_solar_cell_0.5_μm_thick_by_direct_absorption_percent": 0.1}, "structure": {"cell": {"a": 5.747, "b": 5.771, "c": 6.089, "alpha": 61.83, "beta": 89.45, "gamma": 60.27}, "sites": [["K", "1a", 0, 0, 0], ["Na", "1a", 0.276, 0.441, 0.8351], ["Na", "1a", 0.7893, 0.4246, 0.377], ["Ti", "1a", 0.4827, 0.038, 0.4439], ["F", "1a", 0.1167, 0.4502, 0.1997], ["F", "1a", 0.2521, 0.9092, 0.635], ["F", "1a", 0.4376, 0.9239, 0.1911], ["F", "1a", 0.562, 0.2026, 0.6408], ["F", "1a", 0.6457, 0.2376, 0.2033], ["F", "1a", 0.8417, 0.6018, 0.645]], "relaxed_in": "r²SCAN+U (U = 1.4 eV on Ti)", "starting_structure": "a calculated one from the Alexandria database"}, "ground_state": {"method": "r²SCAN+U", "program": "dft", "energy_above_hull_meV_per_atom": 45, "magnetic_order": "ferromagnetic", "kind_of_order_is_decided_in_this_method": false}, "notes_on_the_results": {"notes": ["Every transition is moved up by 1.30 eV, which makes the least direct gap 3.41 eV, as in HSE06. That is also its band gap, to within 0.02 eV.", "The transition across r²SCAN+U's least direct gap, at the zone-boundary point k = (0.5, 0, 0), is forbidden or nearly so: its Kane energy 2|p|²/m is under 0.01 eV. No transition at that point up to 3.0 eV higher has a mean Kane energy of 1 eV.", "Direct absorption that is under 1 per μm, but can still matter in a thick piece, begins at the least direct gap of 3.41 eV.", "Some polarisation reaches 1 per μm at 7.94 eV, and at 8.05 eV all of them do, a spread of 0.11 eV. The first polarisation lies at 32° from c and the last at 43° from a, 84° apart.", "Up to 10 eV, the mean ε₂, smoothed by 0.1 eV, has peaks of 0.98 at 8.6 eV and 1.2 at 9.3 eV.", "The remaining notes are on the crystal's structure and ground state.", "The crystal's relaxation began in space group R3 with 10 atoms in the primitive cell, and didn't keep that symmetry.", "The magnetic order is undecided, since the lowest states are too close to rank with confidence."]}, "run_times": {"this_property": ["HSE06 single point with band energies (10 atoms, 60 k-points, bands at 7 k-points, spin-polarised): 67 s on 16 vCPUs (Intel Xeon).", "r²SCAN+U single point with independent-particle optics (10 atoms, 336 k-points, 78 bands, k·p interpolation between the k-points, spin-polarised): 78 s on 16 vCPUs (Intel Xeon).", "r²SCAN+U single point with independent-particle optics (10 atoms, 336 k-points, 1 k-point for the optics, 21 empty bands, spin-polarised): 2.6 min on 16 vCPUs (Intel Xeon).", "Together these used 80 vCPU-minutes."]}}